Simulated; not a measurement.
{"formula": "Zr5Cd3", "space_group": "P4/mmm", "property": "magnetic ground state among collinear orders", "method": {"name": "r²SCAN", "program": "dft", "known_error": "On metals with no moment on V to Ni or in an f shell in our tests, it told rightly whether a magnet has a net moment or is an antiferromagnet in 4 of 7, gave moments to 7 of 18 that have no magnetic order, and made weak magnets' moments several times too large. Its competing phases and elements may have used any of our builds. Put on one zero, their energies agreed within 0.13 meV per atom in nine of ten, but about one magnetic run in fifty ended in another state."}, "notes": ["The moments are spins alone, and a site's is that within a sphere whose radius is about 0.4 of its atom's shortest bond.", "A label such as Zr1 counts that element's sites, in the structure's order."], "caution": "Some of these results are doubtful; see the notes after them.", "structure": {"cell": {"a": 3.128, "c": 18.074}, "sites": [["Zr", "1a", 0, 0, 0], ["Zr", "2g", 0, 0, 0.248], ["Zr", "2h", 0.5, 0.5, 0.3728], ["Cd", "1b", 0, 0, 0.5], ["Cd", "2h", 0.5, 0.5, 0.1214]], "relaxed_in": "r²SCAN", "starting_structure": "a calculated one from the Alexandria database"}, "values": {"magnetic_order": "ferromagnetic", "kind_of_order_is_decided_in_this_method": false, "net_moment_μB_per_formula_unit": 0.58, "magnetisation_T": 0.038, "site_moments_μB": {"Zr1": 0.48}, "spin_polarisation_at_fermi_level_percent": -2, "list_of_orders": [{"order": "spins opposed in none of the Zr1–Zr1 pairs at 3.13 Å and all at 18.07 Å", "energy_meV_per_magnetic_atom": -0.7}, {"order": "parallel spins", "energy_meV_per_magnetic_atom": 0}, {"order": "spins opposed in none of the Zr1–Zr1 pairs at 3.13 Å and half at 18.07 Å", "energy_meV_per_magnetic_atom": 0.6}, {"order": "parallel spins (0.5 μB on only half of the Zr)", "energy_meV_per_magnetic_atom": 4.7}]}, "ground_state": {"method": "r²SCAN", "program": "dft", "energy_above_hull_meV_per_atom": 0}, "notes_on_the_results": {"notes": ["By their coarse meshes of k-points, the list's energies can be several meV off.", "The polarisation is averaged over about 0.1 eV, and is negative since it favours the minority spin.", "The magnetic order is undecided, since the lowest states are too close to rank with confidence. One of them has opposed spins and no net moment, and the values are for another. DFT often gives a metal weak moments that the real one lacks, so this one's may not be real.", "This is the lowest state found from ten collinear starts. The list's distances and energies, per magnetic atom, are from rougher runs with fewer k-points, on the structure relaxed from parallel spins. With the full k-points, and relaxed only where that promised a gain, the best other state lies 0.7 meV per magnetic atom higher. The list leaves out further states, from +13.5 up. The atoms that count as magnetic here are 1/5 of the Zr."]}}